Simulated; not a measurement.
{"formula": "Tl3Al2(PO4)3", "space_group": "Pnma", "property": "spin–orbit splittings at the band edges", "method": {"name": "r²SCAN with spin–orbit coupling", "program": "dft", "known_error": "In our tests on 11 semiconductors with no atom heavier than tellurium, r²SCAN's split-off energies were typically 5% under the measured ones (in Carrier and Wei, arXiv:cond-mat/0403409), while its gaps are usually too narrow, and its spin splittings have had only one test against measurement (Sakano et al., arXiv:1205.3005)."}, "notes": ["The bands, and so the gap, were made self-consistent with spin–orbit coupling, with no atom moved.", "The crystal has an inversion, which with time reversal keeps every level twofold, so no band's spins are split.", "Coordinates of k are in the reciprocal axes of the conventional cell.", "The remaining notes are on the crystal's structure and ground state.", "A measured crystal that otherwise matches it is reported with a distortion to a lower symmetry, which the calculated one lacks.", "The gap in r²SCAN is typically 20 to 30% too narrow, by our tests.", "With spin–orbit coupling a gap in r²SCAN is usually too narrow, so it needn't be nearer the real one than the gap without."], "caution": "The crystal's structure or ground state is in some doubt; see the notes after the results.", "values": {"r²SCAN_gap_without_the_coupling_eV": 3.91, "r²SCAN_gap_with_the_coupling_eV": 3.7, "valence_top_at": "near k = (0.38, 0, 0.08)", "conduction_bottom_at": "near k = (0.29, 0, 0)", "valence_spin_splitting_meV": 0, "valence_spin_splitting_coefficient_α_eV_Å": 0, "conduction_spin_splitting_meV": 0, "conduction_spin_splitting_coefficient_α_eV_Å": 0}, "structure": {"cell": {"a": 6.124, "b": 17.843, "c": 10.421}, "sites": [["Tl", "4c", 0.2237, 0.25, 0.1427], ["Tl", "8d", 0.2319, 0.1417, 0.8415], ["Al", "8d", 0.239, 0.5827, 0.917], ["P", "4c", 0.2322, 0.25, 0.5048], ["P", "8d", 0.2485, 0.54, 0.6269], ["O", "4c", 0.0217, 0.25, 0.5837], ["O", "4c", 0.4395, 0.25, 0.5869], ["O", "8d", 0.0416, 0.5739, 0.57], ["O", "8d", 0.0685, 0.096, 0.0934], ["O", "8d", 0.2027, 0.5377, 0.0697], ["O", "8d", 0.2329, 0.5285, 0.7723], ["O", "8d", 0.2349, 0.1823, 0.4109]], "relaxed_in": "r²SCAN", "starting_structure": "a measured one from the Crystallography Open Database"}, "ground_state": {"method": "r²SCAN", "program": "dft", "energy_above_hull_meV_per_atom": 0, "magnetic_order": "none"}, "notes_on_the_results": {"notes": ["Without the coupling, neither edge is a threefold level that lies clear of the other bands, so no split-off energy is given.", "The remaining notes are on the crystal's structure and ground state.", "The crystal's relaxation began in space group Pna2_1 with 80 atoms in the primitive cell, and ended within 0.03 Å of the higher symmetry of space group Pnma.", "The ground state's band edges weren't searched for again with spin–orbit coupling, so its gap with that may be too wide."]}, "run_times": {"this_property": ["r²SCAN+SOC single point with band energies (80 atoms, 12 k-points, with a search for the band edges over many further k-points): 3.4 min on 16 vCPUs (Intel Xeon)."]}}